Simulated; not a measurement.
{"formula": "Pr5NiPb3", "space_group": "P6_3/mcm", "property": "orbital make-up of the electronic states", "method": {"name": "r²SCAN, with Löwdin's projections of the states", "program": "our DFT code", "known_error": "In our tests on 61 crystals, our DFT code and VASP agreed within 0.05 eV on a centre and 1 point on a share nine times in ten, but another choice of orbitals often changes a share by 10 to 60% of itself, and typically moves a centre by 0.1 eV, or by 0.3 for an early metal's d and 0.7 for a metal's p."}, "notes": ["Our DFT code projects the states on free atoms' orbitals, made orthogonal by Löwdin's method, and our own script averages over energy, so counts and shares are approximate.", "A shell's centre is the mean energy of the middle 80% of its filled states, over all its element's atoms, and its marks are the means around their 10% and 90% points. Its count includes its share of the bonds, so a formally empty shell has one too.", "Energies are from the Fermi level, and states are counted down to −12 eV, or −17 for Pr 5d, Pb 6s and Pb 6p. A shell may have gaps between its marks, so its centre is a mean and needn't be a level. Weight in a distant band can pull a mark far out, and the centre too.", "Densities of states are of both spins, and are converged to about 5%, except beside narrow peaks and in dips. Those at the Fermi level are averaged over about 0.1 eV, so beside a steep edge they take in its tail.", "The rest of the states lies in shells that aren't named, such as most elements' outer s, or in no orbital, as between the atoms. Most metals' empty p shells aren't projected on, so their neighbours' counts and shares take in part of that weight.", "The d shell of Pr is wide enough to take in part of the neighbours' states, so its weight in the filled states and at the Fermi level can be too high.", "These states are calculated without spin–orbit coupling, which would split Pb 6p.", "The remaining notes are on the crystal's structure and ground state.", "Pr is calculated as trivalent, with its 4f electrons held in the core, so their moment and levels are left out. Its PAW file is pslibrary's, regenerated with an added f projector that was set by agreement with VASP.", "The ground state's values with spin–orbit coupling are our DFT code's without it, plus the changes that VASP finds in r²SCAN, since our DFT code can't add it with our PAW files that hold 4f electrons in the core."], "caution": "The crystal's structure or ground state is in some doubt; see the notes after the results.", "structure": {"cell": {"a": 9.509, "c": 7.065}, "sites": [["Pr", "4d", "1/3", "2/3", 0], ["Pr", "6g", 0.2393, 0, 0.25], ["Ni", "2b", 0, 0, 0], ["Pb", "6g", 0.6003, 0, 0.25]], "relaxed_in": "r²SCAN", "starting_structure": "a calculated one from the Materials Project"}, "values": {"filled_shells": {"Pr 5d": {"electrons_per_atom": 2.1, "centre_eV": -1.68, "lower_mark_eV": -5.1, "upper_mark_eV": -0.3}, "Ni 3d": {"electrons_per_atom": 8.9, "centre_eV": -1.85, "lower_mark_eV": -2.3, "upper_mark_eV": -1.1}, "Pb 6s": {"electrons_per_atom": 1.5, "centre_eV": -8.46, "lower_mark_eV": -8.9, "upper_mark_eV": -7.4}, "Pb 6p": {"electrons_per_atom": 3.0, "centre_eV": -1.64, "lower_mark_eV": -2.9, "upper_mark_eV": -0.6}}, "states_at_the_fermi_level_per_eV_per_atom": 0.78, "mean_states_per_eV_per_atom_in_ranges_from_the_fermi_level": {"−1.5 to 0 eV": 0.85, "−0.3 to 0 eV": 0.43, "0 to 0.3 eV": 1.04, "0 to 1.5 eV": 0.82}, "shares_at_the_fermi_level_percent": {"Pr 5d": 76, "Pb 6p": 11, "Ni 3d": 6, "Pb 6s": 1, "the rest": 7}, "states_at_the_fermi_level_per_eV_per_atom_of_its_element": {"Pr 5d": 1.06, "Ni 3d": 0.43, "Pb 6s": 0.014, "Pb 6p": 0.25}}, "ground_state": {"method": "r²SCAN", "program": "our DFT code", "energy_above_hull_meV_per_atom": 38, "magnetic_order_without_4f_moments": "ferromagnetic", "kind_of_order_is_decided_in_this_method": false}, "notes_on_the_results": {"notes": ["Within 1.5 eV of the Fermi level the density of states, per eV and atom and averaged over about 0.1 eV, is highest (1.35) at −1.35 eV. It stays above half of that from −2.43 to −0.38 eV, which reaches beyond those 1.5 eV. Within 1.5 eV of the Fermi level it is lowest (0.29) at −0.25 eV.", "The remaining notes are on the crystal's structure and ground state.", "The magnetic order is undecided, since the lowest states are too close to rank with confidence. DFT often gives a metal weak moments, outside its 4f shells, that the real one lacks, so this one's may not be real. In the real crystal, ordered 4f spins can induce such weak moments, and set their order."]}, "run_times": {"this_property": ["Our DFT code, r²SCAN single point with density of states, 2 runs (18 atoms, 640-point k-mesh for the density of states, spin-polarised): 2.1 min (5×5×5 k-mesh) and 3.2 min (392 k-points) on 16 vCPUs (AMD EPYC)."]}}